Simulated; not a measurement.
{"formula": "YRhCu", "space_group": "P-6m2", "property": "orbital make-up of the electronic states", "method": {"name": "r²SCAN, with Löwdin's projections of the states", "program": "our DFT code", "known_error": "In our tests on 61 crystals, our DFT code and VASP agreed within 0.05 eV on a centre and 1 point on a share nine times in ten, but another choice of orbitals often changes a share by 10 to 60% of itself, and typically moves a centre by 0.1 eV, or by 0.3 for an early metal's d and 0.7 for a metal's p."}, "notes": ["Our DFT code projects the states on free atoms' orbitals, made orthogonal by Löwdin's method, and our own script averages over energy, so counts and shares are approximate.", "A shell's centre is the mean energy of the middle 80% of its filled states, over all its element's atoms, and its marks are the means around their 10% and 90% points. Its count includes its share of the bonds, so a formally empty shell has one too.", "Energies are from the Fermi level, and states are counted down to −12 eV, or −17 for Y 4d. A shell may have gaps between its marks, so its centre is a mean and needn't be a level. Weight in a distant band can pull a mark far out, and the centre too.", "Densities of states are of both spins, and are converged to about 5%, except beside narrow peaks and in dips. Those at the Fermi level are averaged over about 0.1 eV, so beside a steep edge they take in its tail.", "The rest of the states lies in shells that aren't named, such as most elements' outer s, or in no orbital, as between the atoms. Most metals' empty p shells aren't projected on, so their neighbours' counts and shares take in part of that weight.", "The d shell of Y is wide enough to take in part of the neighbours' states, so its weight in the filled states and at the Fermi level can be too high."], "values": {"filled_shells": {"Y 4d": {"electrons_per_atom": 1.9, "centre_eV": -2.63, "lower_mark_eV": -4.5, "upper_mark_eV": -0.8}, "Rh 4d": {"electrons_per_atom": 8.6, "centre_eV": -2.28, "lower_mark_eV": -4.0, "upper_mark_eV": -0.9}, "Cu 3d": {"electrons_per_atom": 9.7, "centre_eV": -3.15, "lower_mark_eV": -3.9, "upper_mark_eV": -1.6}}, "states_at_the_fermi_level_per_eV_per_atom": 0.5, "mean_states_per_eV_per_atom_in_ranges_from_the_fermi_level": {"−1.5 to 0 eV": 0.91, "−0.3 to 0 eV": 0.53, "0 to 0.3 eV": 0.49, "0 to 1.5 eV": 0.63}, "shares_at_the_fermi_level_percent": {"Rh 4d": 41, "Y 4d": 24, "Cu 3d": 13, "the rest": 22}, "states_at_the_fermi_level_per_eV_per_atom_of_its_element": {"Y 4d": 0.35, "Rh 4d": 0.62, "Cu 3d": 0.19}}, "structure": {"cell": {"a": 4.223, "c": 3.614}, "sites": [["Y", "1a", 0, 0, 0], ["Rh", "1d", "1/3", "2/3", 0.5], ["Cu", "1f", "2/3", "1/3", 0.5]], "relaxed_in": "r²SCAN", "starting_structure": "a calculated one from the Alexandria database"}, "ground_state": {"method": "r²SCAN", "program": "our DFT code", "energy_above_hull_meV_per_atom": 113, "magnetic_order": "none"}, "notes_on_the_results": {"notes": ["Within 1.5 eV of the Fermi level the density of states, per eV and atom and averaged over about 0.1 eV, is highest (2.34) at the lower end of that range. Within 1.5 eV of the Fermi level it is lowest (0.20) at −0.75 eV."]}, "run_times": {"this_property": ["Our DFT code, r²SCAN single point with density of states (3 atoms, 10×10×10 k-mesh, 18×18×18 k-mesh for the density of states): 45 s on 4 vCPUs (Intel Xeon)."]}}